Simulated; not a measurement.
{"material": "In₀.₁₂₅Al₀.₈₁₂₅Ga₀.₀₆₂₅N/In₀.₁₂₅Al₀.₄₃₇₅Ga₀.₄₃₇₅N on GaN(0001)", "family": "junctions of wurtzite nitrides and oxides", "design": {"substrate": "GaN", "face": "0001", "first": "In0.125Al0.8125Ga0.0625N", "second": "In0.125Al0.4375Ga0.4375N"}, "junction": "In₀.₁₂₅Al₀.₈₁₂₅Ga₀.₀₆₂₅N/In₀.₁₂₅Al₀.₄₃₇₅Ga₀.₄₃₇₅N on GaN(0001)", "substrate": "GaN", "face": "0001", "method": "VASP. Each layer is strained to the substrate's lattice and relaxed in r²SCAN+rVV10. Its band edges are HSE06's, plus the shift that spin–orbit coupling gives the valence edge in r²SCAN. A superlattice of the two, relaxed in r²SCAN, lines them up. An alloy's conduction edge is the centre of its lowest unfolded valley.", "check_against_measurements": {"summary": "Against ten measured wurtzite junctions, all with GaN or ZnO as one side, changes in the barrier for holes were worse than predicting none. That comes from ScAlN on GaN, which missed a second-hand value (Jin et al., 2020, as quoted by Lonergan et al., 2026) by 0.79 eV. Our DFT code gives the same barrier within 0.01, and the cause is unchecked. Scandium was left out of these rules after that was seen. The other nine missed by 0.07 on average, where their measured barriers average only 0.11 and none is over 0.25, so they miss the bar too. Of four barriers for electrons, two came out at about half the measured value, and one at over twice it. Larger barriers are unchecked, and the gaps weren't scored.", "properties": {"barrier for electrons": {"bar": "missed, with only four measured junctions against the six needed, which were 0.18 eV off on barriers that average 0.33", "least_change_taken_as_resolved": "0.35 eV"}, "barrier for holes": {"bar": "missed, with an error in a change of 0.25 eV, or 0.09 without one junction with scandium, where predicting no change has 0.17 and the bar is half of that", "least_change_taken_as_resolved": "0.35 eV"}}, "failed": {"barrier for holes, counting one junction with scandium, which was then left out of the family": "an error in a change of 0.25 eV, against a bar of 0.09 and 0.17 for predicting no change"}}, "limits": "The atoms are at rest and the interfaces abrupt. Each layer is taken as coherent and uniform, whether or not it could be grown so. This method's gaps are mostly too small, by up to about 0.3 eV in cubic III–V compounds, 0.5 in cubic II–VI ones and 0.9 in ZnO, so it can close a narrow gap that is really open. On this polar face the layers' polarisation gives them fields. The barriers are the steps at the interfaces, without those. An alloy's small cell can split its top valence bands without any strain, which lifts its valence edge. The small cell also mixes the valleys, so the conduction edge can lie 0.3 eV above the cell's lowest level, and is then uncertain by about 0.1. The line-up is the mean over two cuts of the alloy's cell, of which the first is shown.", "definition": "A barrier is the step in energy that a carrier meets in passing from the first layer into the second, as the mean of the superlattice's two interfaces. For electrons it is the second layer's conduction edge less the first's, and for holes the first layer's valence edge less the second's.", "barriers_eV": {"HSE06": {"electrons": -0.476, "holes": -0.188}, "HSE06 with spin–orbit coupling": {"electrons": -0.476, "holes": -0.193}}, "alignment_as_calculated": "of type I, with both carriers in the second layer, though its smaller barrier is near enough to zero for the method's error to change the type", "fields_along_0001_in_the_superlattices_layers_MV_per_cm": [3.2, -2.0], "first_layer": {"material": "In0.125Al0.8125Ga0.0625N", "cell": "one special quasirandom structure of 32 atoms", "unstrained_a_by_Vegards_law_A": 3.162, "mean_strain_in_plane_percent": 0.63, "strain_along_growth_axis_percent": -0.24, "mean_tensile_stress_in_plane_GPa": 2.8, "mean_bond_lengths_A": {"Al–N": 1.908, "Ga–N": 1.962, "In–N": 2.099}, "band_gap_eV": {"HSE06": 4.216, "HSE06 with spin–orbit coupling": 4.217}, "HSE06_valleys_above_conduction_edge_eV": {"Γ": [0.0], "U": [1.54, 1.54, 1.55], "K": [1.93], "M": [2.3, 2.27, 2.32]}, "r2SCAN_splitting_of_top_two_valence_bands_by_strain_and_the_cells_low_symmetry_eV": 0.149, "structure_before_relaxing": {"cell_A": [[6.364, 0.0, 0.0], [-3.182, 5.511, 0.0], [0.0, 0.0, 10.114]], "symbols": ["Al", "N", "In", "N", "Al", "N", "Al", "N", "In", "N", "Al", "N", "Al", "N", "Al", "N", "Al", "N", "Al", "N", "Ga", "N", "Al", "N", "Al", "N", "Al", "N", "Al", "N", "Al", "N"], "positions_A": [[0.0, 1.837, 1.264], [0.0, 1.837, 3.161], [1.591, 0.919, 3.793], [1.591, 0.919, 0.632], [0.0, 1.837, 6.321], [0.0, 1.837, 8.217], [1.591, 0.919, 8.849], [1.591, 0.919, 5.689], [-1.591, 4.593, 1.264], [-1.591, 4.593, 3.161], [0.0, 3.674, 3.793], [0.0, 3.674, 0.632], [-1.591, 4.593, 6.321], [-1.591, 4.593, 8.217], [0.0, 3.674, 8.849], [0.0, 3.674, 5.689], [3.182, 1.837, 1.264], [3.182, 1.837, 3.161], [4.773, 0.919, 3.793], [4.773, 0.919, 0.632], [3.182, 1.837, 6.321], [3.182, 1.837, 8.217], [4.773, 0.919, 8.849], [4.773, 0.919, 5.689], [1.591, 4.593, 1.264], [1.591, 4.593, 3.161], [3.182, 3.674, 3.793], [3.182, 3.674, 0.632], [1.591, 4.593, 6.321], [1.591, 4.593, 8.217], [3.182, 3.674, 8.849], [3.182, 3.674, 5.689]]}, "structure_after_relaxing": {"cell_A": [[6.364, 0.0, 0.0], [-3.182, 5.511, 0.0], [0.0, 0.0, 10.128]], "symbols": ["Al", "N", "In", "N", "Al", "N", "Al", "N", "In", "N", "Al", "N", "Al", "N", "Al", "N", "Al", "N", "Al", "N", "Ga", "N", "Al", "N", "Al", "N", "Al", "N", "Al", "N", "Al", "N"], "positions_A": [[-0.007, 1.858, 1.191], [-0.124, 1.927, 3.091], [1.59, 0.963, 3.824], [1.588, 1.065, 0.584], [-0.024, 1.835, 6.369], [-0.029, 1.834, 8.257], [1.582, 0.934, 8.806], [1.556, 0.895, 5.946], [-1.587, 4.577, 1.22], [-1.587, 4.454, 3.335], [0.008, 3.66, 3.824], [0.14, 3.612, 0.552], [-1.592, 4.562, 6.361], [-1.594, 4.574, 8.282], [0.024, 3.667, 8.806], [0.01, 3.655, 5.749], [3.188, 1.857, 1.19], [3.308, 1.923, 3.096], [4.778, 0.936, 3.74], [4.775, 0.905, 0.637], [3.213, 1.834, 6.368], [3.202, 1.833, 8.311], [4.775, 0.904, 8.856], [4.814, 0.898, 5.669], [1.589, 4.58, 1.236], [1.589, 4.589, 3.182], [3.176, 3.664, 3.813], [3.043, 3.616, 0.564], [1.592, 4.596, 6.306], [1.59, 4.606, 8.206], [3.154, 3.672, 8.818], [3.173, 3.697, 5.727]]}}, "second_layer": {"material": "In0.125Al0.4375Ga0.4375N", "cell": "one special quasirandom structure of 32 atoms", "unstrained_a_by_Vegards_law_A": 3.192, "mean_strain_in_plane_percent": -0.31, "strain_along_growth_axis_percent": 0.36, "mean_tensile_stress_in_plane_GPa": -1.1, "mean_bond_lengths_A": {"Al–N": 1.901, "Ga–N": 1.953, "In–N": 2.096}, "band_gap_eV": {"HSE06": 3.553, "HSE06 with spin–orbit coupling": 3.548}, "HSE06_valleys_above_conduction_edge_eV": {"Γ": [0.0], "U": [1.9, 1.91, 1.92], "K": [2.51], "M": [2.79, 2.77, 2.76]}, "r2SCAN_splitting_of_top_two_valence_bands_by_strain_and_the_cells_low_symmetry_eV": 0.024, "structure_before_relaxing": {"cell_A": [[6.364, 0.0, 0.0], [-3.182, 5.511, 0.0], [0.0, 0.0, 10.329]], "symbols": ["Al", "N", "In", "N", "Ga", "N", "Al", "N", "In", "N", "Al", "N", "Ga", "N", "Ga", "N", "Al", "N", "Ga", "N", "Ga", "N", "Al", "N", "Ga", "N", "Ga", "N", "Al", "N", "Al", "N"], "positions_A": [[0.0, 1.837, 1.291], [0.0, 1.837, 3.228], [1.591, 0.919, 3.874], [1.591, 0.919, 0.646], [0.0, 1.837, 6.456], [0.0, 1.837, 8.393], [1.591, 0.919, 9.038], [1.591, 0.919, 5.81], [-1.591, 4.593, 1.291], [-1.591, 4.593, 3.228], [0.0, 3.674, 3.874], [0.0, 3.674, 0.646], [-1.591, 4.593, 6.456], [-1.591, 4.593, 8.393], [0.0, 3.674, 9.038], [0.0, 3.674, 5.81], [3.182, 1.837, 1.291], [3.182, 1.837, 3.228], [4.773, 0.919, 3.874], [4.773, 0.919, 0.646], [3.182, 1.837, 6.456], [3.182, 1.837, 8.393], [4.773, 0.919, 9.038], [4.773, 0.919, 5.81], [1.591, 4.593, 1.291], [1.591, 4.593, 3.228], [3.182, 3.674, 3.874], [3.182, 3.674, 0.646], [1.591, 4.593, 6.456], [1.591, 4.593, 8.393], [3.182, 3.674, 9.038], [3.182, 3.674, 5.81]]}, "structure_after_relaxing": {"cell_A": [[6.364, 0.0, 0.0], [-3.182, 5.511, 0.0], [0.0, 0.0, 10.347]], "symbols": ["Al", "N", "In", "N", "Ga", "N", "Al", "N", "In", "N", "Al", "N", "Ga", "N", "Ga", "N", "Al", "N", "Ga", "N", "Ga", "N", "Al", "N", "Ga", "N", "Ga", "N", "Al", "N", "Al", "N"], "positions_A": [[-0.006, 1.848, 1.227], [-0.09, 1.94, 3.129], [1.596, 0.965, 3.911], [1.584, 1.059, 0.587], [-0.022, 1.835, 6.518], [-0.018, 1.797, 8.459], [1.588, 0.939, 9.034], [1.598, 0.918, 6.018], [-1.603, 4.58, 1.27], [-1.559, 4.471, 3.38], [0.006, 3.655, 3.902], [0.101, 3.591, 0.593], [-1.583, 4.564, 6.512], [-1.624, 4.606, 8.485], [0.026, 3.674, 9.022], [0.046, 3.674, 5.826], [3.182, 1.852, 1.196], [3.278, 1.903, 3.089], [4.773, 0.938, 3.834], [4.775, 0.946, 0.617], [3.21, 1.832, 6.537], [3.199, 1.834, 8.487], [4.774, 0.91, 9.056], [4.773, 0.88, 5.82], [1.592, 4.586, 1.274], [1.556, 4.57, 3.256], [3.173, 3.654, 3.91], [3.072, 3.595, 0.536], [1.59, 4.594, 6.463], [1.625, 4.629, 8.367], [3.156, 3.672, 9.014], [3.145, 3.673, 5.879]]}}, "superlattice_before_relaxing": {"cell_A": [[6.364, 0.0, 0.0], [-3.182, 5.511, 0.0], [0.0, 0.0, 30.713]], "symbols": ["Al", "N", "In", "N", "Al", "N", "Al", "N", "In", "N", "Al", "N", "Al", "N", "Al", "N", "Al", "N", "Al", "N", "Ga", "N", "Al", "N", "Al", "N", "Al", "N", "Al", "N", "Al", "N", "Al", "N", "In", "N", "In", "N", "Al", "N", "Al", "N", "Al", "N", "Al", "N", "Al", "N", "Al", "N", "In", "N", "Ga", "N", "Al", "N", "In", "N", "Al", "N", "Ga", "N", "Ga", "N", "Al", "N", "Ga", "N", "Ga", "N", "Al", "N", "Ga", "N", "Ga", "N", "Al", "N", "Al", "N", "Al", "N", "In", "N", "In", "N", "Al", "N", "Al", "N", "Ga", "N", "Ga", "N", "Ga", "N"], "positions_A": [[-0.007, 1.858, 1.191], [-0.124, 1.927, 3.091], [1.59, 0.963, 3.824], [1.588, 1.065, 0.584], [-0.024, 1.835, 6.369], [-0.029, 1.834, 8.257], [1.582, 0.934, 8.806], [1.556, 0.895, 5.946], [-1.587, 4.577, 1.22], [-1.587, 4.454, 3.335], [0.008, 3.66, 3.824], [0.14, 3.612, 0.552], [-1.592, 4.562, 6.361], [-1.594, 4.574, 8.282], [0.024, 3.667, 8.806], [0.01, 3.655, 5.749], [3.188, 1.857, 1.19], [3.308, 1.923, 3.096], [4.778, 0.936, 3.74], [4.775, 0.905, 0.637], [3.213, 1.834, 6.368], [3.202, 1.833, 8.311], [4.775, 0.904, 8.856], [4.814, 0.898, 5.669], [1.589, 4.58, 1.236], [1.589, 4.589, 3.182], [3.176, 3.664, 3.813], [3.043, 3.616, 0.564], [1.592, 4.596, 6.306], [1.59, 4.606, 8.206], [3.154, 3.672, 8.818], [3.173, 3.697, 5.727], [-0.007, 1.858, 11.319], [-0.124, 1.927, 13.218], [1.59, 0.963, 13.952], [1.588, 1.065, 10.712], [-1.587, 4.577, 11.348], [-1.587, 4.454, 13.462], [0.008, 3.66, 13.952], [0.14, 3.612, 10.68], [3.188, 1.857, 11.317], [3.308, 1.923, 13.224], [4.778, 0.936, 13.867], [4.775, 0.905, 10.765], [1.589, 4.58, 11.364], [1.589, 4.589, 13.31], [3.176, 3.664, 13.94], [3.043, 3.616, 10.691], [-0.006, 1.848, 16.418], [-0.09, 1.94, 18.321], [1.596, 0.965, 19.103], [1.584, 1.059, 15.779], [-0.022, 1.835, 21.709], [-0.018, 1.797, 23.651], [1.588, 0.939, 24.226], [1.598, 0.918, 21.21], [-1.603, 4.58, 16.462], [-1.559, 4.471, 18.571], [0.006, 3.655, 19.094], [0.101, 3.591, 15.785], [-1.583, 4.564, 21.704], [-1.624, 4.606, 23.677], [0.026, 3.674, 24.214], [0.046, 3.674, 21.017], [3.182, 1.852, 16.388], [3.278, 1.903, 18.281], [4.773, 0.938, 19.026], [4.775, 0.946, 15.809], [3.21, 1.832, 21.729], [3.199, 1.834, 23.679], [4.774, 0.91, 24.247], [4.773, 0.88, 21.011], [1.592, 4.586, 16.466], [1.556, 4.57, 18.448], [3.173, 3.654, 19.102], [3.072, 3.595, 15.728], [1.59, 4.594, 21.655], [1.625, 4.629, 23.558], [3.156, 3.672, 24.206], [3.145, 3.673, 21.071], [-0.006, 1.848, 26.766], [-0.09, 1.94, 28.668], [1.596, 0.965, 29.45], [1.584, 1.059, 26.126], [-1.603, 4.58, 26.809], [-1.559, 4.471, 28.919], [0.006, 3.655, 29.441], [0.101, 3.591, 26.132], [3.182, 1.852, 26.735], [3.278, 1.903, 28.628], [4.773, 0.938, 29.373], [4.775, 0.946, 26.156], [1.592, 4.586, 26.813], [1.556, 4.57, 28.795], [3.173, 3.654, 29.45], [3.072, 3.595, 26.075]]}, "superlattice_after_relaxing": {"cell_A": [[6.364, 0.0, 0.0], [-3.182, 5.511, 0.0], [0.0, 0.0, 30.713]], "symbols": ["Al", "N", "In", "N", "Al", "N", "Al", "N", "In", "N", "Al", "N", "Al", "N", "Al", "N", "Al", "N", "Al", "N", "Ga", "N", "Al", "N", "Al", "N", "Al", "N", "Al", "N", "Al", "N", "Al", "N", "In", "N", "In", "N", "Al", "N", "Al", "N", "Al", "N", "Al", "N", "Al", "N", "Al", "N", "In", "N", "Ga", "N", "Al", "N", "In", "N", "Al", "N", "Ga", "N", "Ga", "N", "Al", "N", "Ga", "N", "Ga", "N", "Al", "N", "Ga", "N", "Ga", "N", "Al", "N", "Al", "N", "Al", "N", "In", "N", "In", "N", "Al", "N", "Al", "N", "Ga", "N", "Ga", "N", "Ga", "N"], "positions_A": [[-0.016, 1.858, 1.265], [-0.14, 1.936, 3.14], [1.591, 0.96, 3.816], [1.602, 1.058, 0.828], [-0.019, 1.836, 6.37], [-0.03, 1.837, 8.247], [1.579, 0.934, 8.794], [1.556, 0.897, 5.939], [-1.57, 4.521, 1.234], [-1.583, 4.449, 3.35], [0.008, 3.667, 3.853], [0.164, 3.574, 0.53], [-1.591, 4.567, 6.364], [-1.596, 4.576, 8.272], [0.018, 3.668, 8.8], [0.013, 3.66, 5.761], [3.218, 1.851, 1.283], [3.33, 1.929, 3.158], [4.782, 0.93, 3.787], [4.78, 0.91, 0.643], [3.21, 1.835, 6.368], [3.198, 1.836, 8.301], [4.773, 0.907, 8.839], [4.816, 0.893, 5.693], [1.593, 4.569, 1.238], [1.59, 4.591, 3.187], [3.182, 3.672, 3.84], [3.042, 3.577, 0.597], [1.592, 4.594, 6.323], [1.587, 4.604, 8.207], [3.154, 3.673, 8.81], [3.172, 3.703, 5.739], [-0.015, 1.853, 11.287], [-0.136, 1.912, 13.17], [1.581, 0.985, 13.941], [1.582, 1.064, 10.685], [-1.594, 4.584, 11.343], [-1.599, 4.46, 13.462], [0.021, 3.649, 13.875], [0.129, 3.613, 10.665], [3.183, 1.852, 11.284], [3.301, 1.911, 13.172], [4.766, 0.936, 13.843], [4.769, 0.906, 10.729], [1.585, 4.588, 11.328], [1.583, 4.602, 13.251], [3.145, 3.65, 13.875], [3.042, 3.617, 10.673], [-0.034, 1.849, 16.49], [-0.118, 1.96, 18.374], [1.59, 0.972, 19.072], [1.581, 1.042, 16.063], [-0.014, 1.842, 21.701], [-0.013, 1.804, 23.641], [1.591, 0.945, 24.205], [1.599, 0.926, 21.193], [-1.597, 4.506, 16.479], [-1.56, 4.471, 18.595], [0.001, 3.669, 19.124], [0.113, 3.549, 15.743], [-1.583, 4.578, 21.695], [-1.623, 4.616, 23.666], [0.024, 3.68, 24.195], [0.049, 3.686, 21.036], [3.202, 1.844, 16.475], [3.302, 1.919, 18.346], [4.772, 0.933, 19.07], [4.769, 0.948, 15.794], [3.205, 1.838, 21.721], [3.198, 1.842, 23.669], [4.776, 0.919, 24.218], [4.775, 0.881, 21.039], [1.579, 4.574, 16.454], [1.548, 4.575, 18.451], [3.169, 3.671, 19.124], [3.053, 3.554, 15.748], [1.592, 4.599, 21.667], [1.627, 4.633, 23.561], [3.162, 3.679, 24.189], [3.143, 3.685, 21.086], [-0.005, 1.85, 26.719], [-0.091, 1.934, 28.614], [1.599, 0.994, 29.414], [1.589, 1.065, 26.102], [-1.597, 4.593, 26.793], [-1.554, 4.483, 28.922], [0.034, 3.648, 29.361], [0.099, 3.6, 26.113], [3.189, 1.855, 26.693], [3.289, 1.897, 28.58], [4.779, 0.939, 29.342], [4.778, 0.956, 26.117], [1.596, 4.603, 26.757], [1.56, 4.589, 28.728], [3.151, 3.65, 29.368], [3.083, 3.603, 26.057]]}, "run_times": ["r²SCAN+rVV10 relaxation of a strained layer in VASP, 2 runs (32 atoms): 971 to 1,102 s each on 16 vCPUs (AMD EPYC).", "r²SCAN and HSE06 levels of a strained layer in VASP, 2 runs (32 atoms): 839 to 1,476 s each on 16 vCPUs (AMD EPYC).", "r²SCAN levels of a strained layer, without and with spin–orbit coupling, in VASP, 2 runs (32 atoms): 384 to 1,299 s each on 16 vCPUs (AMD EPYC, Intel Xeon).", "r²SCAN relaxation of the superlattice in VASP, 2 runs (96 atoms): 1,863 to 2,003 s each on 60 vCPUs (AMD EPYC)."]}